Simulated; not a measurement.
{"title": "Selective deposition: binding and first reactions of Et₂S [diethyl sulfide] on bare Ru(0001)", "notation": "A star marks what is bound to the surface.", "series": [{"series": "Selective deposition: Et₂S [diethyl sulfide] on each surface", "what_changes": "the surface"}, {"series": "Selective deposition: each inhibitor on bare Ru(0001)", "what_changes": "the inhibitor"}], "method": {"slab": "The slab was cut from the bulk crystal, with 4 atomic layers. The lowest 2 are held at the bulk's places. For this record DFT relaxed all but the 32 held atoms of the slab's 64 (Ru₆₄), in a periodic cell of 10.79 by 10.79 Å at 120° (1.01 nm²) that is 27.5 Å high.", "dft": "Plane-wave PAW DFT, with a cutoff of 510 eV (around which the plane waves fade out), a 3×3 mesh of k-points shifted from Γ by 0.5 and 0.5 of a step, Gaussian smearing of 0.2 eV and a dipole correction. Each gas is one molecule in a box, at the same cutoff. Structures were converged on r²SCAN+rVV10's own forces, to 0.03 eV/Å unless a doubt says otherwise, by our optimiser, in which a learned potential only chooses the next point. Each energy is then a single point with a search for lower electronic states, magnetic ones included. The values in optB88-vdW, rev-vdW-DF2 and RPBE are such single points on r²SCAN+rVV10's structures, and not those methods' own minima or saddles. RPBE has no dispersion term, so can put a state that dispersion binds, as it does a large adsorbed molecule, far too high.", "search_for_poses": "Poses of the whole molecule were proposed by the learned potential PET-MAD-S 1.6.0 and another learned potential, from 240 starts and by brief heating. DFT relaxed 5 of the lowest. The bound state is the lowest that stayed whole, of those and of the reactions' own starts, and a lower one may exist.", "search_for_reactions": "The sorts of reaction were chosen by rule, from the molecule's groups and the face's sites. Each was searched with the potential PET-MAD (PET-MAD-S 1.6, learned from r²SCAN without spin), with D3(BJ) added, from many docked starts at a few sites of each kind and from the lowest poses, by climbing from half-made bonds and by driving them. DFT followed the likeliest paths of the likeliest sorts, going by their tops and by how firmly their products are held. A product is its own path's, and a lower one may lie at another site. A saddle has a negative curvature in DFT, and was followed down on both sides. No barrier was searched for between the gas, the bound state and a path's own start. A lower path, or another reaction altogether, may exist.", "warnings": "The optimiser's points go through the program's interface for dynamics, which can warn of a trajectory's energy whenever the search jumps to an unrelated structure. A real change of electronic state at a given structure shows against its single point, and is then listed as a doubt.", "states": "All of these are r²SCAN+rVV10's, unless a key names another method. An atom's number is its place in the cell, and a bonded neighbour is any atom within about 1.3 times the sum of the covalent radii, which at a saddle can be a mere contact. Energies count from the surface before the step, with any arriving gas far away. An imaginary wavenumber is from DFT's curvature along a direction that the optimiser's model gave, so its size is a lower limit. Where a molecule has no bound empty level, its LUMO is a state of its box. A d band's centre is taken from 10 eV below the Fermi level to 5 eV above. The dipole is the whole cell's, and is positive where its positive end is on top. Lists of vibrations hold the other atoms still, and so can give a smaller imaginary one. Positions are those of the molecule and the atoms that hold it, with the vacuum along +z."}, "known_errors": ["This method's transition states missed our check against measurements: r²SCAN+rVV10 put 18 of 19, mostly of small molecules on silicon and metals, lower against the gas than experiments do, and was off by 0.38 eV on average (76% of their mean size, or 3.7 decades in a rate at 250 °C), and rev-vdW-DF2 by 0.30 eV (59%). A second check judged r²SCAN+rVV10's mean errors by pass marks that we fixed beforehand. Its measurements are mostly of small molecules, and its desorptions mostly of weakly bound ones, near 200 K. The 55 free-energy barriers to desorption from metals were 22% off, mostly too high, which passes, but is no better than guessing one value for all (rev-vdW-DF2 was 30% off, mostly too low, and misses). Without Au and Ag r²SCAN+rVV10's error is 32%, which would miss. The 31 on bare oxides and graphite were 18% off, which passes (rev-vdW-DF2 was 29% off, and misses). The 20 prefactors of desorption were 1.5 decades off, mostly too high, which only just passes, but is no better than guessing one value for all. The 16 free-energy barriers to a first reaction on metals were 26% off, mostly too low, which misses (rev-vdW-DF2 was 26% off, mostly too low, and misses). The 14 free-energy barriers to a layer's decomposition on metals were 51% off, mostly too high, which misses, and is no better than guessing one value for all (rev-vdW-DF2 was 50% off, and misses). The worst was four times too high, in a perfect layer that left its fragments no free site, and 3 more layers gave no value. The 10 chances that a precursor reacts at a collision were 4.2 decades off, too high in 8, which misses, and is no better than guessing one value for all (rev-vdW-DF2 was 4.0 decades off, too high in 8, and misses). About half of those references are our estimates from the dose that saturates a face, whereas the calculation is for its best site. The 12 chances that H₂ or CH₄ reacts at a collision with a metal were 1.6 decades off, too high in 12, which passes (rev-vdW-DF2 was 1.0 decades off, too high in 10, and passes). The 43 full layers' densities were 27% off, which misses. On metals the outcome was right for 42 of 43 molecules that react on heating, and 18 of 27 that leave whole, which misses. Another 5 of its slowest cases hadn't ended. No rate was checked for a precursor of Mo, Ru or Hf, on a native oxide, or for any precursor on a layer.", "In r²SCAN+rVV10, 39 bound states moved by 0.02 eV on average (1% of the binding), and by 0.2 eV at most. The tops of 34 fastest reactions moved by 0.11 eV (11% of the barrier): four were lower by 0.1 to 0.5 eV, and three were higher, the worst by 0.8 and 1.2 eV. Once a slower reaction's top fell by 0.5 eV, which made it the fastest. Both searches share their potentials and their rules for sites, so they can miss the same path.", "Outside the rates, energies are electronic ones, extrapolated to no smearing, with no zero-point, thermal or entropy terms and no spin–orbit coupling. They hold for this slab and coverage, and the slab's size wasn't varied for this case.", "The face is one ideal slab, without steps, defects or impurities other than any that its description names, and it carries one such molecule in each cell.", "These are calculated steps on ideal slabs, and no forecast of whether or where a film grows, even where the methods agree. A rule that we built on such steps called 22 of 50 published cases of selective deposition rightly (44%), where always saying “no selectivity” gets 25."], "binding": {"value": {"quantity": "adsorption energy, which is negative where it binds. With its sign turned it's the barrier to desorption, if none lies in the way of adsorption", "eV": {"r²SCAN+rVV10": -2.42, "optB88-vdW": -2.05, "rev-vdW-DF2": -2.12, "RPBE": -0.81}, "agreement": "The slab's 3 methods with dispersion agree on the sign, and span 0.37 eV, or 15% of r²SCAN+rVV10's value. RPBE, without dispersion, has the same sign as r²SCAN+rVV10."}, "relaxed_poses_above_the_lowest_in_r²SCAN+rVV10_eV": "0.00, 0.00, 0.00, 0.00, 0.10. These are the relaxations' own energies, before any search for a lower magnetic state.", "held_by": "2 bonds between its S and the face's Ru", "shortest_distances_Å": {"its S to the face's Ru": 2.31}, "states": {"the surface alone": {"bonded_neighbours_Å": {"Ru49": "9 Ru at 2.57 to 2.70", "Ru61": "9 Ru at 2.57 to 2.70"}, "bader_charges_e": {"Ru49": -0.06, "Ru61": -0.06}, "work_function_eV": 5.15, "d_band_centres_from_the_fermi_level_eV": {"Ru49": -1.65, "Ru61": -1.65}, "dipole_e_Å": 0.02}, "the free molecule": {"bonded_neighbours_Å": {"S67": "C66 1.81, C68 1.81"}, "bader_charges_e": {"S67": -0.04}, "homo_lumo_gap_eV": {"r²SCAN+rVV10": 5.05}}, "the bound molecule": {"bonded_neighbours_Å": {"Ru49": "S67 2.31, 9 Ru at 2.63 to 2.76", "Ru61": "S67 2.31, 9 Ru at 2.63 to 2.75", "S67": "C66 1.84, C68 1.84, Ru49 2.31, Ru61 2.31"}, "bader_charges_e": {"Ru49": 0.02, "Ru61": 0.02, "S67": -0.09, "sum over the atoms from the gas": 0.04}, "work_function_eV": 3.73, "dipole_e_Å": 0.81}}, "vibrations": {"method": "r²SCAN+rVV10, harmonic, with imaginary wavenumbers written as negative", "moving_atoms": "C4H10S", "zero_point_energy_less_the_reactants_eV": -0.0, "wavenumbers_per_cm": [3099, 3098, 3081, 3078, 3062, 3060, 2999, 2998, 2961, 2950, 1477, 1473, 1470, 1470, 1431, 1423, 1394, 1391, 1275, 1249, 1242, 1238, 1068, 1053, 1048, 1005, 971, 970, 765, 735, 629, 596, 387, 382, 279, 233, 201, 199, 164, 145, 119, 79, 62, 57, 47]}, "positions_Å": "Ru49 1.35 0.80 12.37; Ru61 -1.36 0.78 12.37; C65 -1.45 2.41 15.99; C66 -0.07 2.19 15.42; S67 0.00 0.78 14.24; C68 0.08 -0.62 15.43; C69 1.47 -0.83 15.99; H70 -1.44 3.28 16.65; H71 -1.80 1.55 16.56; H72 -2.17 2.60 15.19; H73 0.27 3.05 14.82; H74 0.70 1.99 16.17; H75 -0.27 -1.48 14.85; H76 -0.67 -0.41 16.20; H77 1.83 0.03 16.54; H78 1.46 -1.69 16.66; H79 2.17 -1.03 15.17"}, "reactions": [{"sort": "scission of one of its C–H bonds", "equation": "Et₂S → C₄H₉S* + H*, by C–H scission", "reacting_bonds": {"where_the_path's_search_began": "at a C bonded to one C, two H and one S, over one Ru atom", "bonds_to_break": ["C66–H73"], "pairs_that_the_search_drew_together": ["H73–Ru55", "C66–Ru55"]}, "outcome": "One saddle was found on the path. The product has a lower form, which a learned potential found and DFT relaxed, and the way to it wasn't calculated. The reaction energy is that form's.", "values": [{"quantity": "barrier, from the bound molecule to the highest saddle", "eV": {"r²SCAN+rVV10": 0.51, "optB88-vdW": 0.63, "rev-vdW-DF2": 0.52, "RPBE": 0.66}, "agreement": "The slab's 3 methods with dispersion span 0.12 eV, or 24% of r²SCAN+rVV10's value."}, {"quantity": "energy of the highest saddle, from the reactants apart", "eV": {"r²SCAN+rVV10": -1.91, "optB88-vdW": -1.43, "rev-vdW-DF2": -1.6, "RPBE": -0.14}, "agreement": "The slab's 3 methods with dispersion agree on the sign, and span 0.48 eV, or 25% of r²SCAN+rVV10's value. RPBE, without dispersion, has the same sign as r²SCAN+rVV10."}, {"quantity": "reaction energy with all the products on the surface, from the reactants apart", "eV": {"r²SCAN+rVV10": -2.79, "optB88-vdW": -2.25, "rev-vdW-DF2": -2.41, "RPBE": -0.93}, "agreement": "The slab's 3 methods with dispersion agree on the sign, and span 0.54 eV, or 19% of r²SCAN+rVV10's value. RPBE, without dispersion, has the same sign as r²SCAN+rVV10."}], "states": [{"state": "the path's start", "is": "a minimum", "energy_eV": -2.42, "lengths_Å": {"C66–H73": 1.1, "H73–Ru55": 2.52, "C66–Ru55": 3.26}, "bonded_neighbours_Å": {"Ru55": "9 Ru at 2.55 to 2.75", "C66": "H74 1.09, H73 1.10, C65 1.51, S67 1.84", "H73": "C66 1.10"}, "bader_charges_e": {"Ru55": -0.04, "C66": -0.06, "H73": 0.04, "sum over the atoms from the gas": 0.05}, "work_function_eV": 3.73, "dipole_e_Å": 0.81, "other_bonds_since_the_reactants": "Ru51–S67 and Ru56–S67 formed"}, {"state": "the saddle", "is": "a saddle", "energy_eV": -1.91, "lengths_Å": {"C66–H73": 1.45, "H73–Ru55": 1.67, "C66–Ru55": 2.3}, "imaginary_wavenumber_per_cm": 884, "bonded_neighbours_Å": {"Ru55": "H73 1.67, C66 2.30, 9 Ru at 2.64 to 2.76, S67 2.74", "C66": "H74 1.09, C65 1.51, S67 1.80, Ru55 2.30", "H73": "Ru55 1.67"}, "bader_charges_e": {"Ru55": 0.07, "C66": -0.22, "H73": -0.01, "sum over the atoms from the gas": -0.09}, "work_function_eV": 3.78, "dipole_e_Å": 0.78, "other_bonds_since_the_reactants": "Ru51–S67, Ru55–S67 and Ru56–S67 formed"}, {"state": "the path's end", "is": "a minimum", "energy_eV": -2.64, "lengths_Å": {"C66–H73": 2.42, "H73–Ru55": 1.84, "C66–Ru55": 2.17}, "bonded_neighbours_Å": {"Ru55": "H73 1.84, C66 2.17, 9 Ru at 2.68 to 2.74, S67 2.81", "C66": "H74 1.09, C65 1.51, S67 1.77, Ru55 2.17", "H73": "Ru55 1.84, Ru54 1.87, Ru59 1.88"}, "bader_charges_e": {"Ru55": 0.2, "C66": -0.24, "H73": -0.26, "sum over the atoms from the gas": -0.43}, "work_function_eV": 3.96, "dipole_e_Å": 0.68, "other_bonds_since_the_reactants": "Ru51–S67, Ru54–H73, Ru55–S67, Ru56–S67 and Ru59–H73 formed"}, {"state": "the settled product", "bonded_neighbours_Å": {"Ru55": "C66 2.17, 9 Ru at 2.61 to 2.76, S67 2.76", "C66": "H74 1.09, C65 1.51, S67 1.78, Ru55 2.17", "H73": "Ru59 1.89, Ru63 1.89, Ru58 1.90"}, "bader_charges_e": {"Ru55": 0.13, "C66": -0.25, "H73": -0.3}, "work_function_eV": 3.97, "dipole_e_Å": 0.67}], "vibrations_at_its_top": {"method": "r²SCAN+rVV10, harmonic, with imaginary wavenumbers written as negative", "moving_atoms": "C4H10RuS", "zero_point_energy_less_the_reactants_eV": -0.16, "wavenumbers_per_cm": [3100, 3092, 3078, 3077, 3051, 3034, 3018, 3013, 2974, 1869, 1484, 1478, 1466, 1454, 1433, 1394, 1386, 1260, 1246, 1241, 1126, 1057, 1054, 1043, 1014, 974, 967, 757, 646, 597, 530, 419, 387, 378, 260, 236, 221, 199, 192, 168, 158, 154, 135, 85, 80, 56, 31, -892]}, "positions_Å": {"the saddle": "Ru51 -1.37 5.43 12.35; Ru55 1.39 5.44 12.40; Ru56 0.00 7.82 12.35; C65 2.02 6.46 15.47; C66 1.06 5.61 14.67; S67 -0.44 6.48 14.15; C68 -1.38 6.90 15.68; C69 -1.96 5.67 16.34; H70 2.97 5.94 15.58; H71 1.63 6.67 16.47; H72 2.22 7.41 14.96; H73 1.91 4.78 13.84; H74 0.73 4.71 15.21; H75 -2.16 7.58 15.30; H76 -0.70 7.47 16.32; H77 -1.18 4.99 16.68; H78 -2.56 5.96 17.20; H79 -2.60 5.13 15.64", "the settled product": "Ru51 -1.37 5.44 12.34; Ru55 1.38 5.43 12.35; Ru56 0.00 7.82 12.35; Ru58 5.39 3.10 12.33; Ru59 4.04 5.46 12.31; Ru63 -4.05 5.47 12.32; C65 2.09 6.34 15.33; C66 1.09 5.59 14.49; S67 -0.43 6.47 14.17; C68 -1.33 6.89 15.71; C69 -1.90 5.64 16.36; H70 3.04 5.80 15.34; H71 1.76 6.47 16.37; H72 2.29 7.34 14.92; H73 5.39 4.67 13.39; H74 0.84 4.61 14.90; H75 -2.10 7.59 15.38; H76 -0.62 7.42 16.34; H77 -1.11 4.94 16.63; H78 -2.45 5.91 17.26; H79 -2.58 5.14 15.67"}}, {"sort": "scission of its C–S bond", "equation": "Et₂S → C₂H₅S* + C₂H₅*", "reacting_bonds": {"where_the_path's_search_began": "over one Ru atom", "bonds_to_break": ["C68–S67"], "pairs_that_the_search_drew_together": ["C68–Ru55", "S67–Ru55"]}, "outcome": "One saddle was found on the path. Another proposed path has a saddle 1.14 eV lower in r²SCAN+rVV10, but was passed over, as its product was poorer or its other stages higher or not found.", "doubts": ["Some of these results are doubtful; see the notes after them."], "values": [{"quantity": "barrier, from the bound molecule to the highest saddle", "eV": {"optB88-vdW": 0.89, "rev-vdW-DF2": 0.85, "RPBE": 1.03}}, {"quantity": "energy of the highest saddle, from the reactants apart", "eV": {"optB88-vdW": -1.17, "rev-vdW-DF2": -1.27, "RPBE": 0.22}}, {"quantity": "reaction energy with all the products on the surface, from the reactants apart", "eV": {"r²SCAN+rVV10": -3.11, "optB88-vdW": -2.52, "rev-vdW-DF2": -2.67, "RPBE": -1.14}, "agreement": "The slab's 3 methods with dispersion agree on the sign, and span 0.59 eV, or 19% of r²SCAN+rVV10's value. RPBE, without dispersion, has the same sign as r²SCAN+rVV10."}], "states": [{"state": "the saddle", "is": "a saddle", "lengths_Å": {"C68–S67": 2.25, "C68–Ru55": 2.51, "S67–Ru55": 2.35}, "imaginary_wavenumber_per_cm": 306, "bonded_neighbours_Å": {"Ru55": "S67 2.35, C68 2.51, 9 Ru at 2.65 to 2.81", "S67": "C66 1.87, C68 2.25, Ru60 2.25, Ru59 2.26, Ru55 2.35", "C68": "H75 1.09, H76 1.10, C69 1.50, S67 2.25, Ru55 2.51"}, "bader_charges_e": {"Ru55": 0.09, "S67": -0.25, "C68": -0.16, "sum over the atoms from the gas": -0.18}, "work_function_eV": 3.78, "dipole_e_Å": 0.78, "other_bonds_since_the_reactants": "Ru59–S67 and Ru60–S67 formed"}, {"state": "the path's end", "is": "a minimum", "energy_eV": -3.11, "lengths_Å": {"C68–S67": 3.14, "C68–Ru55": 2.17, "S67–Ru55": 2.3}, "bonded_neighbours_Å": {"Ru55": "C68 2.17, S67 2.30, 9 Ru at 2.60 to 2.89", "S67": "C66 1.84, Ru60 2.24, Ru59 2.26, Ru55 2.30", "C68": "H75 1.09, H76 1.17, C69 1.52, Ru55 2.17, Ru50 2.32"}, "bader_charges_e": {"Ru55": 0.21, "S67": -0.36, "C68": -0.23, "sum over the atoms from the gas": -0.52}, "work_function_eV": 3.77, "dipole_e_Å": 0.78, "other_bonds_since_the_reactants": "Ru50–C68, Ru50–H76, Ru59–S67 and Ru60–S67 formed"}], "notes_on_the_results": {"doubts": ["Another proposed path, which might be lower, came to nothing in DFT. It reacted in another way first."]}}], "rates": {"about": "Rates are by transition-state theory, from each named method's energies on r²SCAN+rVV10's structures, with a value for each temperature. The spread is the range of the methods' logarithms. rev-vdW-DF2 and optB88-vdW are close kin, so their agreement shows little. Gases are ideal, with their translation, rigid rotation, symmetry number and spin. Calculated vibrations are r²SCAN+rVV10's harmonic ones, of the whole molecule and of the surface's light atoms that it engages. A small imaginary one counts as real, and any under 50 cm⁻¹ is raised to that. Estimated vibrations come from a rule of ours, which turns a gas's rigid motions into soft vibrations and is fitted to calculated ones, so their prefactors are only typical ones. On 919 calculated states, most of them outside that fit, it misses the free energy's thermal part by 12% on average (about 13-fold in a rate at 280 °C), and by far more with bulky ligands, so it's shifted to match a like calculated state where there is one. Every site is taken to cover 0.2 nm², to match the calculated one, to ignore its neighbours and to trap each molecule that strikes it while it's empty. Desorption follows from that by detailed balance. “At once” marks a constant over kT/h, about 10¹³ s⁻¹, where this theory fails and no spread is given. A reaction's rate is how fast an unreacted site is converted for good, if that were its only reaction. A product can fall back until its by-product leaves, or until a further step uses it up, which is assumed to take a second. Only the time that a site spends unreacted is counted, so a rate can exceed that step's. An H atom that splits off an arriving molecule on a metal is assumed not to return. The rate includes the wait for a molecule, so it can't exceed the collisions, and methods that all reach that limit may still differ on the barrier. Tunnelling, other conformers and a weakly bound molecule's free gliding are left out, so the spread isn't the whole error. These are single steps on an ideal face, and not rates of growth.", "celsius": [150, 250, 350, 450], "gas_pressure_Pa": 10, "log10_collisions_with_a_site_per_second": [4.4, 4.4, 4.3, 4.3], "the_whole_molecule": {"vibrations": "calculated", "entropy_of_adsorption_J_per_mol_K_at_250_C_and_1_bar": -173, "desorption": {"log10_prefactor_per_second_at_250_C": 17.2, "arrhenius_activation_energy_eV_at_250_C": {"r²SCAN+rVV10": 2.34, "rev-vdW-DF2": 2.04, "optB88-vdW": 1.98}, "log10_rate_constant_per_second": {"r²SCAN+rVV10": [-10.7, -5.4, -1.8, 0.8], "rev-vdW-DF2": [-7.1, -2.4, 0.7, 3.0], "optB88-vdW": [-6.3, -1.8, 1.2, 3.4], "spread": [4.4, 3.6, 3.0, 2.6]}}, "log10_share_of_sites_taken_if_it_did_not_react": {"r²SCAN+rVV10": [0.0, 0.0, 0.0, 0.0], "rev-vdW-DF2": [0.0, 0.0, 0.0, 0.0], "optB88-vdW": [0.0, 0.0, 0.0, 0.0], "spread": [0.0, 0.0, 0.0, 0.0]}}, "reactions": [{"equation": "Et₂S → C₄H₉S* + H*, by C–H scission", "note": "By r²SCAN+rVV10 at 350 °C its H could return within a second, so its rate holds only if that H is carried off.", "vibrations": "calculated", "over_its_transition_state_from_the_bound_molecule": {"log10_prefactor_per_second_at_250_C": 12.9, "arrhenius_activation_energy_eV_at_250_C": {"r²SCAN+rVV10": 0.39, "rev-vdW-DF2": 0.4, "optB88-vdW": 0.51}, "log10_rate_constant_per_second": {"r²SCAN+rVV10": [8.3, 9.2, 9.8, 10.2], "rev-vdW-DF2": [8.2, 9.1, 9.7, 10.1], "optB88-vdW": [6.9, 8.0, 8.8, 9.4], "spread": [1.4, 1.2, 1.0, 0.8]}}, "log10_reverse_rate_constant_per_second": {"r²SCAN+rVV10": [2.8, 4.9, 6.3, 7.3], "rev-vdW-DF2": [3.5, 5.4, 7.7], "optB88-vdW": [3.4, 5.3, 6.6]}, "log10_chance_that_a_colliding_molecule_reacts_before_it_leaves": {"r²SCAN+rVV10": [0.0, 0.0, 0.0, 0.0], "rev-vdW-DF2": [0.0, 0.0, 0.0, 0.0], "optB88-vdW": [0.0, 0.0, 0.0, 0.0], "spread": [0.0, 0.0, 0.0, 0.0]}, "log10_rate_per_site_per_second_if_it_were_the_only_reaction": {"r²SCAN+rVV10": [4.4, 4.4, 4.3, 4.3], "rev-vdW-DF2": [4.4, 4.4, 4.3, 4.3], "optB88-vdW": [4.4, 4.4, 4.3, 4.3], "spread": [0.0, 0.0, 0.0, 0.0]}}, {"equation": "Et₂S → C₂H₅S* + C₂H₅*", "vibrations": "calculated and estimated", "over_its_transition_state_from_the_bound_molecule": {"log10_prefactor_per_second_at_250_C": 12.9, "log10_rate_constant_per_second": {"rev-vdW-DF2": [3.6, 5.4, 6.6, 7.5], "optB88-vdW": [5.0, 6.3, 7.2]}}, "log10_rate_per_site_per_second_if_it_were_the_only_reaction": {"r²SCAN+rVV10": [3.7, 4.4, 4.3, 4.2], "rev-vdW-DF2": [3.6, 4.3, 4.2], "optB88-vdW": [4.2, 3.2]}}]}, "run_times": ["placing of the adsorbate's starts, by geometry alone: 4 s on 4 vCPUs (AMD EPYC).", "relaxations with a learned potential, and not DFT, 2 runs (79 atoms): 2 to 20 s each on one shared H100.", "anneals by molecular dynamics, and relaxations with a learned potential, and not DFT, 3 runs (79 atoms): 15 to 66 s each on one shared H100.", "search for poses with the learned potential PET-MAD-S 1.6.0 and D3 (79 atoms): 1,051 s on 16 vCPUs (AMD EPYC).", "r²SCAN+rVV10 relaxation, with the learned potential PET-MAD choosing the steps, 8 runs (64 to 79 atoms): 88 to 1,594 s each on 16 vCPUs (AMD EPYC, Intel Xeon).", "r²SCAN+rVV10 single point, with a search for lower electronic states, 10 runs (64 to 79 atoms): 617 to 1,239 s each on 16 vCPUs (AMD EPYC).", "r²SCAN+rVV10 relaxation of a molecule in the DFT code, with the learned potential PET-MAD choosing the steps (15 atoms): 19 s on 8 vCPUs (AMD EPYC).", "r²SCAN+rVV10 single point of a molecule in the DFT code, with a search for lower electronic states (15 atoms): 21 s on 8 vCPUs (AMD EPYC).", "search for the step's paths with the learned potential PET-MAD and D3(BJ), 2 runs (79 atoms): 1,757 to 2,698 s each on 16 vCPUs (AMD EPYC).", "r²SCAN+rVV10 search for saddles and their ends in the DFT code, with the learned potential PET-MAD choosing the steps, 2 runs (79 atoms): 6,557 to 21,357 s each on 16 vCPUs (AMD EPYC, Intel Xeon).", "rev-vdW-DF2 single point, with a search for lower electronic states, 3 runs (64 to 79 atoms): 237 to 1,013 s each on 16 vCPUs (AMD EPYC, Intel Xeon).", "optB88-vdW single point, with a search for lower electronic states, 3 runs (64 to 79 atoms): 221 to 497 s each on 16 vCPUs (AMD EPYC).", "RPBE single point, with a search for lower electronic states, 3 runs (64 to 79 atoms): 198 to 422 s each on 16 vCPUs (AMD EPYC).", "rev-vdW-DF2 single point of a molecule in the DFT code, with a search for lower electronic states (15 atoms): 21 s on 8 vCPUs (AMD EPYC).", "optB88-vdW single point of a molecule in the DFT code, with a search for lower electronic states (15 atoms): 21 s on 8 vCPUs (AMD EPYC).", "RPBE single point of a molecule in the DFT code, with a search for lower electronic states (15 atoms): 13 s on 8 vCPUs (AMD EPYC).", "rev-vdW-DF2 single points on 3 structures in the DFT code, with a search for lower electronic states, 2 runs (79 atoms): 823 to 1,041 s each on 16 vCPUs (AMD EPYC).", "optB88-vdW single points on 3 structures in the DFT code, with a search for lower electronic states, 2 runs (79 atoms): 840 to 1,143 s each on 16 vCPUs (AMD EPYC, Intel Xeon).", "RPBE single points on 3 structures in the DFT code, with a search for lower electronic states, 2 runs (79 atoms): 793 to 1,354 s each on 16 vCPUs (AMD EPYC).", "r²SCAN+rVV10 force constants by finite differences in the DFT code, 7 runs (64 to 79 atoms): 320 to 4,044 s each on 16 vCPUs (AMD EPYC, Intel Xeon).", "r²SCAN+rVV10 force constants by finite differences in the DFT code (15 atoms): 501 s on 8 vCPUs (AMD EPYC)."]}